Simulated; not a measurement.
{"formula": "C13H18N4O2S", "space_group": "P-1", "property": "orbital make-up of the electronic states", "method": {"name": "r²SCAN+rVV10, with Löwdin's projections of the states", "program": "our DFT code", "known_error": "In our tests on 61 crystals, our DFT code and VASP agreed within 0.05 eV on a centre and 1 point on a share nine times in ten, but another choice of orbitals often changes a share by 10 to 60% of itself, and typically moves a centre by 0.1 eV, or by 0.3 for an early metal's d and 0.7 for a metal's p."}, "notes": ["Our DFT code projects the states on free atoms' orbitals, made orthogonal by Löwdin's method, and our own script averages over energy, so counts and shares are approximate.", "A shell's centre is the mean energy of the middle 80% of its filled states, over all its element's atoms, and its marks are the means around their 10% and 90% points. Its count includes its share of the bonds, so a formally empty shell has one too.", "What a shell has below the lowest energy that is counted, as in the 2s bands of N, O and F, is left out, so its count can be short.", "Energies are from the valence-band top, and states are counted down to −12 eV. A shell may have gaps between its marks, so its centre is a mean and needn't be a level. Weight in a distant band can pull a mark far out, and the centre too.", "The shares of the highest filled and the lowest empty state are means over any states that are degenerate with them. Those within 0.3 eV can differ, since a flatter band nearby can outweigh that state.", "The rest of the states lies in shells that aren't named, such as most elements' outer s, or in no orbital, as between the atoms.", "The remaining notes are on the crystal's structure and ground state.", "In a crystal of molecules, the gap in r²SCAN+rVV10 was typically 35 to 45% narrower than by G₀W₀ in our tests."], "structure": {"cell": {"a": 7.439, "b": 9.208, "c": 11.617, "alpha": 80.27, "beta": 71.31, "gamma": 72.91}, "sites": [["C", "2i", 0.0315, 0.2864, 0.4481], ["C", "2i", 0.0762, 0.3206, 0.5464], ["C", "2i", 0.0662, 0.6668, 0.3414], ["C", "2i", 0.1542, 0.7345, 0.5382], ["C", "2i", 0.1909, 0.7879, 0.64], ["C", "2i", 0.187, 0.9518, 0.6317], ["C", "2i", 0.2396, 0.0378, 0.1277], ["C", "2i", 0.244, 0.4637, 0.8464], ["C", "2i", 0.2476, 0.9262, 0.0515], ["C", "2i", 0.2509, 0.6863, 0.3251], ["C", "2i", 0.2784, 0.4507, 0.0504], ["C", "2i", 0.2947, 0.7213, 0.4239], ["C", "2i", 0.3582, 0.266, 0.3214], ["H", "2i", 0.0296, 0.6449, 0.2638], ["H", "2i", 0.0449, 0.023, 0.623], ["H", "2i", 0.0973, 0.1215, 0.144], ["H", "2i", 0.1556, 0.4023, 0.1022], ["H", "2i", 0.2205, 0.3335, 0.5364], ["H", "2i", 0.2106, 0.5088, 0.6738], ["H", "2i", 0.2131, 0.9799, 0.7115], ["H", "2i", 0.2365, 0.6458, 0.9256], ["H", "2i", 0.2611, 0.9812, 0.2145], ["H", "2i", 0.2897, 0.5325, 0.1036], ["H", "2i", 0.3538, 0.0973, 0.0819], ["H", "2i", 0.2973, 0.9803, 0.5493], ["H", "2i", 0.3669, 0.3789, 0.3326], ["H", "2i", 0.3599, 0.6782, 0.2366], ["H", "2i", 0.4173, 0.1828, 0.3876], ["H", "2i", 0.4132, 0.3587, 0.0337], ["H", "2i", 0.4421, 0.2347, 0.2296], ["H", "2i", 0.4464, 0.2569, 0.6713], ["O", "2i", 0.1603, 0.2657, 0.3355], ["O", "2i", 0.4696, 0.7455, 0.4149], ["N", "2i", 0.2231, 0.5545, 0.7437], ["N", "2i", 0.2178, 0.7047, 0.7365], ["N", "2i", 0.2501, 0.5312, 0.9368], ["N", "2i", 0.2553, 0.836, 0.9909], ["S", "2i", 0.2595, 0.2752, 0.8528]], "relaxed_in": "r²SCAN+rVV10", "starting_structure": "a measured one from the Crystallography Open Database"}, "values": {"filled_shells": {"C 2p": {"electrons_per_atom": 2.7, "centre_eV": -5.19, "lower_mark_eV": -8.7, "upper_mark_eV": -1.5}, "H 1s": {"electrons_per_atom": 0.6, "centre_eV": -5.62, "lower_mark_eV": -9.4, "upper_mark_eV": -2.9}, "O 2p": {"electrons_per_atom": 4.4, "centre_eV": -4.75, "lower_mark_eV": -8.9, "upper_mark_eV": -1.1}, "N 2p": {"electrons_per_atom": 3.4, "centre_eV": -4.77, "lower_mark_eV": -9.7, "upper_mark_eV": -1.0}, "S 3p": {"electrons_per_atom": 4.4, "centre_eV": -1.22, "lower_mark_eV": -4.7, "upper_mark_eV": -0.2}}, "shares_within_0.3_eV_of_the_valence_band_top_percent": {"C 2p": 45, "S 3p": 26, "O 2p": 13, "N 2p": 12, "H 1s": 2, "the rest": 1}, "shares_within_0.3_eV_of_the_conduction_band_bottom_percent": {"C 2p": 58, "N 2p": 22, "S 3p": 7, "H 1s": 6, "O 2p": 1, "the rest": 7}, "shares_of_the_highest_filled_state_percent": {"C 2p": 70, "O 2p": 21, "S 3p": 7, "H 1s": 1, "the rest": 1}, "shares_of_the_lowest_empty_state_percent": {"C 2p": 57, "N 2p": 22, "H 1s": 6, "S 3p": 6, "O 2p": 1, "the rest": 8}}, "ground_state": {"method": "r²SCAN+rVV10", "program": "our DFT code", "energy_above_hull_meV_per_atom": 223, "magnetic_order": "none"}, "notes_on_the_results": {"notes": ["The remaining notes are on the crystal's structure and ground state.", "Its volume ends 7% smaller than in the measured structure from which it began. The calculation leaves out thermal and zero-point expansion."]}, "run_times": {"this_property": ["Our DFT code, r²SCAN+rVV10 single point with density of states (76 atoms, 36 k-points, 315-point k-mesh for the density of states): 7.0 min on 16 vCPUs (Intel Xeon)."]}}